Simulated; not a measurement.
{"series": "Core levels after adsorption of AlMe2F on the metals, nitrides and oxides that meet in selective deposition", "what_changes": "the surface", "about": "These values are gathered from the members' own records, and the series may have further members that aren't given here. A pair of members is compared in the methods that have both. The methods disagree on it if two put it in opposite orders, each by more than any stated margin, and it's otherwise too close to tell if one is within that margin. Signs are counted likewise. A percentage is null where the mean size is within the margin. Agreement between methods doesn't show that they're right.", "quantities": [{"quantity": "shift from free AlMe2F's Al bonded to F and 2 C, in eV", "methods_and_checks": ["Plane-wave PAW DFT in VASP 6.6.1, as the difference of total energies with and without a core hole, corrected on a surface for the hole's periodic images. Each functional takes the same structure, which r²SCAN+rVV10 in our DFT code relaxed, mostly from a learned potential's proposal. Each element's binding energies are tied to one measured line, so the functionals' agreement on their size shows little, and it's their changes between members that test them. The runs have a frozen core, and on our test molecules r²SCAN's 2p shifts of Al, Si, P and S were on average 6 to 7% larger than all-electron PySCF's, by up to 0.6 eV, and some metals' were off by as large a share or more. A small shift whose initial- and final-state parts nearly cancel can be off by a larger one. A member with unlike atoms of an element gives the sort that its note names. Unless the quantity names an element, that atom can be of another element from one member to the next, as the one that binds comes first. Outside metals each face has its own zero, its vacuum level, so a change of binding energy between faces includes that of their potentials, and spectra wouldn't show it as it stands. Members can differ in their site and coverage, and their own records have the known errors."], "members": [{"member": "bare Cu(111)", "note": "2p3/2 of Al in AlMe2F, bonded to F and 2 C, and to 2 Cu of the surface; counted from free AlMe2F's Al bonded to F and 2 C; its sort is unchecked against measurements", "r²SCAN": -3.09, "RPBE": -3.18, "PBEsol": -2.98}, {"member": "hydroxylated α-Al₂O₃(0001), with 15.3 bridging OH per nm²", "note": "2p3/2 of Al in AlMe2F, bonded to F and 2 C, and to O of the surface; counted from free AlMe2F's Al bonded to F and 2 C; its sort is unchecked against measurements", "r²SCAN": -2.77, "HSE06": -2.83, "PBEsol": -2.81}, {"member": "α-cristobalite SiO₂(101) with 4.9 single silanols per nm²", "note": "2p3/2 of Al in AlMe2F, bonded to F and 2 C, and to O of the surface; counted from free AlMe2F's Al bonded to F and 2 C; its sort is unchecked against measurements", "r²SCAN": -1.15, "HSE06": -1.18, "PBEsol": -1.21}], "agreement": {"margin": 0.1, "all methods": {"on_each_member's_sign": {"agree": 3, "disagree": 0}, "on_each_pair's_order": {"agree": 3, "disagree": 0}}, "PBEsol against r²SCAN": {"on_each_member's_sign": {"agree": 3, "disagree": 0}, "on_each_pair's_order": {"agree": 3, "disagree": 0}, "mean_difference": 0.00333, "mean_absolute_difference_as_percent_of_the_mean_size": 3.0, "mean_absolute_difference_in_changes_between_members_as_percent_of_their_mean_size": 8.8}, "HSE06 against r²SCAN": {"on_each_member's_sign": {"agree": 2, "disagree": 0}, "on_each_pair's_order": {"agree": 1, "disagree": 0}, "mean_difference": -0.045, "mean_absolute_difference_as_percent_of_the_mean_size": 2.3, "mean_absolute_difference_in_changes_between_members_as_percent_of_their_mean_size": 1.9}}}, {"quantity": "shift from free AlMe2F's F bonded to Al, in eV", "methods_and_checks": ["Plane-wave PAW DFT in VASP 6.6.1, as the difference of total energies with and without a core hole, corrected on a surface for the hole's periodic images. Each functional takes the same structure, which r²SCAN+rVV10 in our DFT code relaxed, mostly from a learned potential's proposal. Each element's binding energies are tied to one measured line, so the functionals' agreement on their size shows little, and it's their changes between members that test them. The runs have a frozen core, and on our test molecules r²SCAN's 2p shifts of Al, Si, P and S were on average 6 to 7% larger than all-electron PySCF's, by up to 0.6 eV, and some metals' were off by as large a share or more. A small shift whose initial- and final-state parts nearly cancel can be off by a larger one. A member with unlike atoms of an element gives the sort that its note names. Unless the quantity names an element, that atom can be of another element from one member to the next, as the one that binds comes first. Outside metals each face has its own zero, its vacuum level, so a change of binding energy between faces includes that of their potentials, and spectra wouldn't show it as it stands. Members can differ in their site and coverage, and their own records have the known errors."], "members": [{"member": "bare Cu(111)", "note": "1s of F in AlMe2F, bonded to Al, and to Cu of the surface; counted from free AlMe2F's F bonded to Al; its sort is unchecked against measurements", "r²SCAN": -2.31, "RPBE": -2.46, "PBEsol": -2.26}, {"member": "hydroxylated α-Al₂O₃(0001), with 15.3 bridging OH per nm²", "note": "1s of F in AlMe2F, bonded to Al; counted from free AlMe2F's F bonded to Al; its sort is unchecked against measurements", "r²SCAN": -1.97, "HSE06": -2.02, "PBEsol": -1.96}, {"member": "α-cristobalite SiO₂(101) with 4.9 single silanols per nm²", "note": "1s of F in AlMe2F, bonded to Al; counted from free AlMe2F's F bonded to Al; its sort is unchecked against measurements", "r²SCAN": -0.18, "HSE06": -0.21, "PBEsol": -0.21}], "agreement": {"margin": 0.1, "all methods": {"on_each_member's_sign": {"agree": 3, "disagree": 0}, "on_each_pair's_order": {"agree": 3, "disagree": 0}}, "PBEsol against r²SCAN": {"on_each_member's_sign": {"agree": 3, "disagree": 0}, "on_each_pair's_order": {"agree": 3, "disagree": 0}, "mean_difference": 0.01, "mean_absolute_difference_as_percent_of_the_mean_size": 2.0, "mean_absolute_difference_in_changes_between_members_as_percent_of_their_mean_size": 3.8}, "HSE06 against r²SCAN": {"on_each_member's_sign": {"agree": 2, "disagree": 0}, "on_each_pair's_order": {"agree": 1, "disagree": 0}, "mean_difference": -0.04, "mean_absolute_difference_as_percent_of_the_mean_size": 3.7, "mean_absolute_difference_in_changes_between_members_as_percent_of_their_mean_size": 1.1}}}, {"quantity": "shift from free AlMe2F's C bonded to 3 H and Al, in eV", "methods_and_checks": ["Plane-wave PAW DFT in VASP 6.6.1, as the difference of total energies with and without a core hole, corrected on a surface for the hole's periodic images. Each functional takes the same structure, which r²SCAN+rVV10 in our DFT code relaxed, mostly from a learned potential's proposal. Each element's binding energies are tied to one measured line, so the functionals' agreement on their size shows little, and it's their changes between members that test them. The runs have a frozen core, and on our test molecules r²SCAN's 2p shifts of Al, Si, P and S were on average 6 to 7% larger than all-electron PySCF's, by up to 0.6 eV, and some metals' were off by as large a share or more. A small shift whose initial- and final-state parts nearly cancel can be off by a larger one. A member with unlike atoms of an element gives the sort that its note names. Unless the quantity names an element, that atom can be of another element from one member to the next, as the one that binds comes first. Outside metals each face has its own zero, its vacuum level, so a change of binding energy between faces includes that of their potentials, and spectra wouldn't show it as it stands. Members can differ in their site and coverage, and their own records have the known errors."], "members": [{"member": "bare Cu(111)", "note": "1s of C in AlMe2F, bonded to 3 H and Al; counted from free AlMe2F's C bonded to 3 H and Al; its sort is unchecked against measurements", "r²SCAN": -2.31, "RPBE": -2.44, "PBEsol": -2.28}, {"member": "hydroxylated α-Al₂O₃(0001), with 15.3 bridging OH per nm²", "note": "1s of C in AlMe2F, bonded to 3 H and Al; counted from free AlMe2F's C bonded to 3 H and Al; its sort is unchecked against measurements", "r²SCAN": -2.29, "HSE06": -2.32, "PBEsol": -2.29}, {"member": "α-cristobalite SiO₂(101) with 4.9 single silanols per nm²", "note": "1s of C in AlMe2F, bonded to 3 H and Al; counted from free AlMe2F's C bonded to 3 H and Al; its sort is unchecked against measurements", "r²SCAN": -1.14, "HSE06": -1.15, "PBEsol": -1.17}], "agreement": {"margin": 0.1, "all methods": {"on_each_member's_sign": {"agree": 3, "disagree": 0}, "on_each_pair's_order": {"agree": 2, "disagree": 0, "too_close_to_tell": 1}}, "PBEsol against r²SCAN": {"on_each_member's_sign": {"agree": 3, "disagree": 0}, "on_each_pair's_order": {"agree": 2, "disagree": 0, "too_close_to_tell": 1}, "mean_difference": 0.0, "mean_absolute_difference_as_percent_of_the_mean_size": 1.0, "mean_absolute_difference_in_changes_between_members_as_percent_of_their_mean_size": 5.1}, "HSE06 against r²SCAN": {"on_each_member's_sign": {"agree": 2, "disagree": 0}, "on_each_pair's_order": {"agree": 1, "disagree": 0}, "mean_difference": -0.02, "mean_absolute_difference_as_percent_of_the_mean_size": 1.2, "mean_absolute_difference_in_changes_between_members_as_percent_of_their_mean_size": 1.7}}}, {"quantity": "shift from the substrate's own line, of a surface atom that the species has changed, in eV", "methods_and_checks": ["Plane-wave PAW DFT in VASP 6.6.1, as the difference of total energies with and without a core hole, corrected on a surface for the hole's periodic images. Each functional takes the same structure, which r²SCAN+rVV10 in our DFT code relaxed, mostly from a learned potential's proposal. Each element's binding energies are tied to one measured line, so the functionals' agreement on their size shows little, and it's their changes between members that test them. The runs have a frozen core, and on our test molecules r²SCAN's 2p shifts of Al, Si, P and S were on average 6 to 7% larger than all-electron PySCF's, by up to 0.6 eV, and some metals' were off by as large a share or more. A small shift whose initial- and final-state parts nearly cancel can be off by a larger one. A member with unlike atoms of an element gives the sort that its note names. Unless the quantity names an element, that atom can be of another element from one member to the next, as the one that binds comes first. Outside metals each face has its own zero, its vacuum level, so a change of binding energy between faces includes that of their potentials, and spectra wouldn't show it as it stands. Members can differ in their site and coverage, and their own records have the known errors."], "members": [{"member": "bare Cu(111)", "note": "2p3/2 of surface Cu bonded to 9 Cu, and to F of the species; its sort is unchecked against measurements", "r²SCAN": -0.34, "RPBE": -0.35, "PBEsol": -0.34}, {"member": "hydroxylated α-Al₂O₃(0001), with 15.3 bridging OH per nm²", "note": "1s of surface O bonded to H and 2 Al, and to Al of the species; its sort is unchecked against measurements", "r²SCAN": 2.3, "HSE06": 2.31, "PBEsol": 2.14}, {"member": "α-cristobalite SiO₂(101) with 4.9 single silanols per nm²", "note": "1s of surface O bonded to H and Si, and to Al of the species; its sort is unchecked against measurements", "r²SCAN": 2.04, "HSE06": 2.05, "PBEsol": 1.95}], "agreement": {"margin": 0.1, "all methods": {"on_each_member's_sign": {"agree": 3, "disagree": 0}, "on_each_pair's_order": {"agree": 3, "disagree": 0}}, "PBEsol against r²SCAN": {"on_each_member's_sign": {"agree": 3, "disagree": 0}, "on_each_pair's_order": {"agree": 3, "disagree": 0}, "mean_difference": -0.0833, "mean_absolute_difference_as_percent_of_the_mean_size": 5.3, "mean_absolute_difference_in_changes_between_members_as_percent_of_their_mean_size": 6.1}, "HSE06 against r²SCAN": {"on_each_member's_sign": {"agree": 2, "disagree": 0}, "on_each_pair's_order": {"agree": 1, "disagree": 0}, "mean_difference": 0.01, "mean_absolute_difference_as_percent_of_the_mean_size": 0.5, "mean_absolute_difference_in_changes_between_members_as_percent_of_their_mean_size": 0.0}}}, {"quantity": "Al 2p3/2 binding energy from the clean face's vacuum level, in eV", "methods_and_checks": ["Plane-wave PAW DFT in VASP 6.6.1, as the difference of total energies with and without a core hole, corrected on a surface for the hole's periodic images. Each functional takes the same structure, which r²SCAN+rVV10 in our DFT code relaxed, mostly from a learned potential's proposal. Each element's binding energies are tied to one measured line, so the functionals' agreement on their size shows little, and it's their changes between members that test them. The runs have a frozen core, and on our test molecules r²SCAN's 2p shifts of Al, Si, P and S were on average 6 to 7% larger than all-electron PySCF's, by up to 0.6 eV, and some metals' were off by as large a share or more. A small shift whose initial- and final-state parts nearly cancel can be off by a larger one. A member with unlike atoms of an element gives the sort that its note names. Unless the quantity names an element, that atom can be of another element from one member to the next, as the one that binds comes first. Outside metals each face has its own zero, its vacuum level, so a change of binding energy between faces includes that of their potentials, and spectra wouldn't show it as it stands. Members can differ in their site and coverage, and their own records have the known errors."], "members": [{"member": "hydroxylated α-Al₂O₃(0001), with 15.3 bridging OH per nm²", "note": "2p3/2 of Al in AlMe2F, bonded to F and 2 C, and to O of the surface; its sort is unchecked against measurements", "r²SCAN": 77.7, "HSE06": 77.63, "PBEsol": 77.59}, {"member": "α-cristobalite SiO₂(101) with 4.9 single silanols per nm²", "note": "2p3/2 of Al in AlMe2F, bonded to F and 2 C, and to O of the surface; its sort is unchecked against measurements", "r²SCAN": 79.32, "HSE06": 79.28, "PBEsol": 79.19}], "agreement": {"margin": 0.1, "all methods": {"on_each_member's_sign": {"agree": 2, "disagree": 0}, "on_each_pair's_order": {"agree": 1, "disagree": 0}}, "HSE06 against r²SCAN": {"on_each_member's_sign": {"agree": 2, "disagree": 0}, "on_each_pair's_order": {"agree": 1, "disagree": 0}, "mean_difference": -0.055, "mean_absolute_difference_as_percent_of_the_mean_size": 0.1, "mean_absolute_difference_in_changes_between_members_as_percent_of_their_mean_size": 1.9}, "PBEsol against r²SCAN": {"on_each_member's_sign": {"agree": 2, "disagree": 0}, "on_each_pair's_order": {"agree": 1, "disagree": 0}, "mean_difference": -0.12, "mean_absolute_difference_as_percent_of_the_mean_size": 0.2, "mean_absolute_difference_in_changes_between_members_as_percent_of_their_mean_size": 1.2}}}, {"quantity": "F 1s binding energy from the clean face's vacuum level, in eV", "methods_and_checks": ["Plane-wave PAW DFT in VASP 6.6.1, as the difference of total energies with and without a core hole, corrected on a surface for the hole's periodic images. Each functional takes the same structure, which r²SCAN+rVV10 in our DFT code relaxed, mostly from a learned potential's proposal. Each element's binding energies are tied to one measured line, so the functionals' agreement on their size shows little, and it's their changes between members that test them. The runs have a frozen core, and on our test molecules r²SCAN's 2p shifts of Al, Si, P and S were on average 6 to 7% larger than all-electron PySCF's, by up to 0.6 eV, and some metals' were off by as large a share or more. A small shift whose initial- and final-state parts nearly cancel can be off by a larger one. A member with unlike atoms of an element gives the sort that its note names. Unless the quantity names an element, that atom can be of another element from one member to the next, as the one that binds comes first. Outside metals each face has its own zero, its vacuum level, so a change of binding energy between faces includes that of their potentials, and spectra wouldn't show it as it stands. Members can differ in their site and coverage, and their own records have the known errors."], "members": [{"member": "hydroxylated α-Al₂O₃(0001), with 15.3 bridging OH per nm²", "note": "1s of F in AlMe2F, bonded to Al; its sort is unchecked against measurements", "r²SCAN": 689.38, "HSE06": 689.24, "PBEsol": 689.4}, {"member": "α-cristobalite SiO₂(101) with 4.9 single silanols per nm²", "note": "1s of F in AlMe2F, bonded to Al; its sort is unchecked against measurements", "r²SCAN": 691.17, "HSE06": 691.06, "PBEsol": 691.15}], "agreement": {"margin": 0.1, "all methods": {"on_each_member's_sign": {"agree": 2, "disagree": 0}, "on_each_pair's_order": {"agree": 1, "disagree": 0}}, "HSE06 against r²SCAN": {"on_each_member's_sign": {"agree": 2, "disagree": 0}, "on_each_pair's_order": {"agree": 1, "disagree": 0}, "mean_difference": -0.125, "mean_absolute_difference_as_percent_of_the_mean_size": 0.0, "mean_absolute_difference_in_changes_between_members_as_percent_of_their_mean_size": 1.7}, "PBEsol against r²SCAN": {"on_each_member's_sign": {"agree": 2, "disagree": 0}, "on_each_pair's_order": {"agree": 1, "disagree": 0}, "mean_difference": 0.0, "mean_absolute_difference_as_percent_of_the_mean_size": 0.0, "mean_absolute_difference_in_changes_between_members_as_percent_of_their_mean_size": 2.2}}}, {"quantity": "C 1s binding energy from the clean face's vacuum level, in eV", "methods_and_checks": ["Plane-wave PAW DFT in VASP 6.6.1, as the difference of total energies with and without a core hole, corrected on a surface for the hole's periodic images. Each functional takes the same structure, which r²SCAN+rVV10 in our DFT code relaxed, mostly from a learned potential's proposal. Each element's binding energies are tied to one measured line, so the functionals' agreement on their size shows little, and it's their changes between members that test them. The runs have a frozen core, and on our test molecules r²SCAN's 2p shifts of Al, Si, P and S were on average 6 to 7% larger than all-electron PySCF's, by up to 0.6 eV, and some metals' were off by as large a share or more. A small shift whose initial- and final-state parts nearly cancel can be off by a larger one. A member with unlike atoms of an element gives the sort that its note names. Unless the quantity names an element, that atom can be of another element from one member to the next, as the one that binds comes first. Outside metals each face has its own zero, its vacuum level, so a change of binding energy between faces includes that of their potentials, and spectra wouldn't show it as it stands. Members can differ in their site and coverage, and their own records have the known errors."], "members": [{"member": "hydroxylated α-Al₂O₃(0001), with 15.3 bridging OH per nm²", "note": "1s of C in AlMe2F, bonded to 3 H and Al; its sort is unchecked against measurements", "r²SCAN": 287.65, "HSE06": 287.66, "PBEsol": 287.75}, {"member": "α-cristobalite SiO₂(101) with 4.9 single silanols per nm²", "note": "1s of C in AlMe2F, bonded to 3 H and Al; its sort is unchecked against measurements", "r²SCAN": 288.8, "HSE06": 288.83, "PBEsol": 288.86}], "agreement": {"margin": 0.1, "all methods": {"on_each_member's_sign": {"agree": 2, "disagree": 0}, "on_each_pair's_order": {"agree": 1, "disagree": 0}}, "HSE06 against r²SCAN": {"on_each_member's_sign": {"agree": 2, "disagree": 0}, "on_each_pair's_order": {"agree": 1, "disagree": 0}, "mean_difference": 0.02, "mean_absolute_difference_as_percent_of_the_mean_size": 0.0, "mean_absolute_difference_in_changes_between_members_as_percent_of_their_mean_size": 1.7}, "PBEsol against r²SCAN": {"on_each_member's_sign": {"agree": 2, "disagree": 0}, "on_each_pair's_order": {"agree": 1, "disagree": 0}, "mean_difference": 0.08, "mean_absolute_difference_as_percent_of_the_mean_size": 0.0, "mean_absolute_difference_in_changes_between_members_as_percent_of_their_mean_size": 3.5}}}]}